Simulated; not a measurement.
{"subject": "Segregation of W in place of Sc to the coincidence interface of Al3Sc(111) with O-terminated α-quartz SiO2(0001)", "series": ["Guests in place of Sc at the coincidence interface of Al3Sc(111) with O-terminated α-quartz SiO2(0001), in which the guest changes", "W in place of Sc at the interfaces of Al3Sc (L12), in which the other material or the faces that meet changes"], "method": "Plane-wave PAW r²SCAN, at a cutoff of 540 eV, with no spin–orbit coupling, zero-point energy or entropy. The periodic cell has 148 sites and one guest for every 0.87 nm² of the interface, 10.0 Å from its images. Its size is fixed, and its second interface, whose atoms are held, is 15.5 Å away across the Al3Sc. The learned potential PET-MAD proposed forms at the interface from 31 starts. r²SCAN relaxed 4 of those forms, mostly the likeliest to be lowest. The perfect crystal, in a cell of 108 sites, was searched likewise. Throughout, the perfect crystal included, the guest replaces one Sc atom. It may prefer another sort of site, which isn't compared here. A guest beside a vacancy wasn't tried, and a large one may lie lower there. Nor was it tried on the sites of the SiO2 or inside that, where it may lie lower. Relaxations ran to 0.015 eV/Å, looser than the program's default, on 4 k-points with a Gaussian smearing of 0.25 eV. Each energy is a single point on 27 k-points, at a smearing of 0.15 eV, with a search for lower electronic states, extrapolated to no smearing. In those the program solves a few k-points and interpolates to the rest, which isn't its default, and the search's trials take a coarser mesh. The other cells' meshes are about as dense. The other methods are such single points on r²SCAN's lowest structures, scaled to their own volume of Al3Sc: PBEsol (510 eV, lengths × 0.9961) and RPBE (510 eV, lengths × 1.0128). Neighbours are an element's atoms up to 1.25 times as far as its nearest. A Bader charge is left out where the program warned that the basins are ill-defined. A segregation energy is a form's energy less that of the guest's lowest form in the perfect crystal, so a negative one means that the interface binds it. Whether the guest would dissolve or precipitate isn't tested.", "known_errors": "In our tests on 6 cases at interfaces, twice the area moved the lowest segregation energy by 0.04 eV on average (8% of the mean size, and at most 0.11 eV), and the change in the work of separation by 0.07 eV on average (8% of the mean size, and at most 0.18 eV). Harder searches on other potentials found a form over 0.05 eV lower, in the bulk or at the interface, in none of 20 random cases, and on the faces in 4 of 20. None of those tests had a compound wire or SiO2. ", "lab_check": "Too few measurements could be compared to pass or fail our segregation energies at interfaces. Against the only one, a loosely measured enthalpy at Al's interface with Al₂O₃, r²SCAN bound the guest too weakly, by 57% of the measured size.", "clean_interface": {"method": "r²SCAN", "surface_cells_of_wire_and_partner": [3, 4], "angle_between_their_shortest_lattice_vectors_deg": 30.0, "wire_strain_percent": 0, "partner_principal_strains_percent": [1.7, 1.7], "wire_thickness_A": 15.5, "partner_thickness_A": 10.6, "wire_atoms_in_a_full_layer": 12, "wire_atoms_added_at_the_interface": 8, "wires_outer_layers": [{"atoms": 8, "spacing_from_the_partners_first_layer_A": 1.27}], "pairs_across_the_interface": {"Al-O": {"shortest_A": 1.75, "within_2.24_A": {"pairs_per_nm2": 10.4, "mean_A": 1.86}}, "Al-Si": {"shortest_A": 2.98}, "Sc-O": {"shortest_A": 2.05, "within_2.83_A": {"pairs_per_nm2": 6.9, "mean_A": 2.21}}, "Sc-Si": {"shortest_A": 3.06, "within_3.37_A": {"pairs_per_nm2": 2.3, "mean_A": 3.07}}}, "parted_face": "The faces keep the interface's own arrangement or number of atoms, so they aren't both perfect.", "work_of_parting_one_layer_within_the_wire_J_m2": 2.08, "bonds_that_the_partners_bare_face_formed_A": {"O-O": [1.46, 1.61, 1.62]}, "partner": "Every layer of it has distorted, by 0.23 to 0.9 Å.", "found_by": "learned potentials' searches over translations and the number of the wire's formula units, with the lowest forms relaxed in r²SCAN. The orientation and termination were chosen, and the interface was kept sharp."}, "in_the_perfect_crystal": [{"form": "in place of Sc", "r²SCAN": {"site_without_the_guest": {"neighbours": "12 Al at a mean 2.89 Å", "Voronoi_volume_A3": 17.1}, "guest_to_neighbours_A": {"Al": [2.84, 2.84, 2.84, 2.84, 2.84, 2.84, 2.84, 2.84, 2.84, 2.84, 2.84, 2.84]}, "guest_Voronoi_volume_A3": 16.2, "largest_move_of_the_host_A": 0.05, "guest_Bader_charge_e": -2.5}}], "at_the_interface": [{"form": "in place of Sc, 3.1 Å from the plane", "such_places_per_nm2": 1.15, "r²SCAN": {"site_without_the_guest": {"neighbours": "11 Al at a mean 2.86 Å", "Voronoi_volume_A3": 17.3}, "guest_to_neighbours_A": {"Al": [2.7, 2.72, 2.74, 2.74, 2.75, 2.81, 2.82, 2.82, 2.83, 2.83, 2.85]}, "guest_Voronoi_volume_A3": 15.9, "largest_move_of_the_host_A": 0.28, "segregation_energy_eV": -0.63}}, {"form": "in place of Sc, 3.1 Å from the plane", "such_places_per_nm2": 1.15, "r²SCAN": {"site_without_the_guest": {"neighbours": "11 Al at a mean 2.86 Å", "Voronoi_volume_A3": 17.1}, "guest_to_neighbours_A": {"Al": [2.64, 2.71, 2.75, 2.76, 2.77, 2.79, 2.8, 2.81, 2.82, 2.9, 2.95]}, "guest_Voronoi_volume_A3": 15.9, "largest_move_of_the_host_A": 0.18, "segregation_energy_eV": -0.62}}, {"form": "in place of Sc, 3.0 Å from the plane (the roomiest site)", "such_places_per_nm2": 1.15, "r²SCAN": {"site_without_the_guest": {"neighbours": "11 Al at a mean 2.96 Å, 2 O at a mean 3.75 Å and 5 Sc at a mean 4.07 Å", "Voronoi_volume_A3": 19.4}, "guest_off_that_site_A": 0.39, "guest_to_neighbours_A": {"Al": [2.63, 2.68, 2.69, 2.7, 2.75, 2.83, 2.85, 2.86, 2.86, 2.9]}, "guest_Voronoi_volume_A3": 16.8, "largest_move_of_the_host_A": 0.73, "guest_Bader_charge_e": -2.87, "segregation_energy_eV": -0.61}}, {"form": "off its site, 1.2 Å from the plane, with one Sc site (the tightest) left empty 2.5 Å away", "such_places_per_nm2": 1.15, "r²SCAN": {"site_without_the_guest": {"neighbours": "3 O at a mean 2.12 Å", "Voronoi_volume_A3": 17.0}, "guest_off_that_site_A": 2.48, "guest_to_neighbours_A": {"O": [2.09], "Al": [2.51, 2.53, 2.6, 2.6, 2.63, 2.86]}, "guest_Voronoi_volume_A3": 15.6, "largest_move_of_the_host_A": 0.86, "segregation_energy_eV": 1.48}}], "lowest_form": {"segregation_energy_eV": {"r²SCAN": -0.63, "PBEsol": -0.62, "RPBE": -0.57}, "agreement": "The methods agree on the sign. In r²SCAN, PBEsol and RPBE the interface binds the guest. They span 0.06 eV, or 10% of the largest."}, "cohesion": {"method": "The cell is parted between its two materials by 13 Å of vacuum, with a dipole correction, and relaxed. The change in the work of separation is the guest's energy on the faces less that in its lowest form at the interface (Rice and Wang's measure), so a positive one strengthens it and a negative one embrittles it. This is ideal brittle parting, with no plasticity, and it matters only as far as the guest gathers there. r²SCAN relaxed 3 of the potential's forms on the faces. The two materials stay joined at the cell's second interface.", "lab_check": "This sort missed its lab check, of the sign of a guest's effect on adhesion. With the guest in the lowest form that counted on either face, r²SCAN (in some cases r²SCAN+rVV10) had the right sign in 12 of 13 cases where it lowers a measured adhesion, and in 6 of 11 where it raises one (3 of 11 before we found values on oxides' faces unsound, and stopped counting them). With the guest kept on the wire's face those were 9 of 13 and 9 of 11. Most of the measurements are loose, and a bare face can be far more reactive than a real one.", "doubts": ["The bare oxygen-rich face is far more reactive than a real one, and the lowest way of pairing its oxygens wasn't searched for.", "Some of these results are doubtful; see the notes after them."], "with_the_guest_on_the_face_of_the_wire": {"form": "in place of Sc, 2.7 Å beneath the outermost plane of the face of Al3Sc", "r²SCAN": {"site_without_the_guest": {"neighbours": "11 Al at a mean 2.90 Å", "Voronoi_volume_A3": 18.9}, "guest_to_neighbours_A": {"Al": [2.69, 2.7, 2.7, 2.81, 2.82, 2.83, 2.83, 2.83, 2.85, 2.87, 2.94]}, "guest_Voronoi_volume_A3": 16.6, "largest_move_of_the_host_A": 0.33, "guest_Bader_charge_e": -2.87, "change_in_work_function_eV": 0.04, "segregation_energy_eV": -0.53}, "change_in_work_of_separation_eV_per_guest": {"r²SCAN": 0.1, "PBEsol": 0.14, "RPBE": 0.08}, "at_this_coverage": {"r²SCAN": {"J_m2": 0.02, "percent_of_the_clean_work": 0.3}}, "agreement": "The methods agree on the sign. In r²SCAN, PBEsol and RPBE it raises the work of this parting, which may not be the easiest. They span 0.06 eV, or 43% of the largest."}, "with_the_guest_on_the_face_of_the_other_material": "No value is given. That parting may be the easier one.", "notes_on_the_results": {"doubts": ["In r²SCAN, PBEsol and RPBE, on the faces, the cell without the guest is magnetic, and the guest can change its moments.", "The clean Al3Sc parts more easily within itself, so this isn't where the joint would break, and its own atoms may also gain by staying on the other face.", "So its faces are metastable, and the value of a guest that disturbs them is unsure by up to about 3.8 eV."]}}, "structure": {"about": "The lowest form at the interface, relaxed in r²SCAN, in Å, from the guest outwards. The interface is normal to z.", "cell": [[8.669, 5.005, 0.0], [-8.669, 5.005, 0.0], [-0.989, 0.614, 26.076]], "atoms": "W 0.00 0.00 0.00; Al -1.39 0.74 2.20; Al -1.44 -0.84 -2.15; Al 1.44 -0.82 -2.18; Al 1.13 -0.14 2.49; Al 0.02 1.64 -2.21; Al -1.29 2.49 0.07; Al 1.46 -2.41 0.18; Al 2.81 -0.03 0.30; Al 1.45 2.43 0.17; Al -1.33 -2.48 0.36; Al -2.85 -0.07 0.12; Sc 0.02 -3.33 -2.19; Sc -2.91 1.68 -2.17; Sc 2.92 1.66 -2.20; O 0.70 -1.29 3.74; O -2.18 -0.34 3.49; O 2.13 0.98 3.81; Al 3.56 1.08 2.56; Al -2.38 3.13 2.37; Sc -3.12 -2.02 2.69; Al -1.41 0.83 -4.54; Al 0.03 -1.66 -4.56; Al -2.87 -3.31 -2.14; Al 1.48 0.84 -4.57; Al 1.42 4.15 -2.17; Al 2.90 -3.29 -2.18; Al -4.31 -0.84 -2.20; Al 4.35 -0.83 -2.13; Al 4.33 -2.44 0.43; Al 4.33 2.49 0.16; O 1.25 3.44 3.54; O 1.83 -3.62 3.50; Si 1.27 -2.51 4.56; Si 1.52 2.25 4.64; O 0.16 1.74 5.32; Sc -2.85 -1.67 -4.53; Si -3.15 0.26 4.67; Sc 2.91 -1.64 -4.54; Sc 0.03 3.34 -4.55; Sc -5.76 0.06 0.08; Sc 5.82 0.04 0.22; Al -5.26 1.10 2.64; O -4.26 1.24 4.09; O 0.07 -3.50 5.18; O 5.02 1.13 3.67; Al -4.32 0.84 -4.55; Al -1.41 -4.16 -4.55; O -2.29 0.94 5.84; Al 1.47 -4.16 -4.56; Al 4.37 0.84 -4.53; O 2.28 -2.07 5.73; Al -5.95 -1.49 2.27; O -3.81 -1.13 5.25; Si -0.92 1.44 6.48; O 2.45 2.93 5.78; Sc 0.04 0.02 -6.93; O 4.69 -1.07 5.13; Si 5.75 0.03 4.62; Si 3.65 -1.44 6.33; Al -2.86 -0.01 -6.87; Al -1.41 2.51 -6.88; Al -1.40 -2.52 -6.91; O -0.36 0.32 7.49; Si -0.89 -3.67 6.51; Al 1.47 -2.50 -6.95; Al 2.92 0.00 -6.95; Al 1.48 2.52 -6.94; Al -5.75 -1.66 -4.57; Al 5.81 -1.66 -4.53; O -1.06 -2.22 7.17; Al 7.24 -0.83 -2.17; O 3.32 -0.04 7.09; O -1.24 2.83 7.24; O 6.92 -0.70 3.72; Si -4.88 -1.44 6.43; Si -0.55 -1.11 8.23; Al -4.32 -2.51 -6.92; Al 4.34 -2.49 -6.92; Al 0.04 -4.99 -6.95; Al -8.63 0.00 0.20; O 6.39 0.78 5.90; O -5.12 -0.08 7.29; O -4.40 2.48 7.35; O 4.39 2.42 7.39; O -0.31 -4.75 7.57; O 0.88 -1.56 8.82; Sc -5.74 0.01 -6.93; Sc 5.80 -0.02 -6.90; Sc -8.49 0.09 3.06; Si 3.92 1.06 8.11; Si -0.54 3.82 8.30; O 0.87 3.17 8.72; Al -1.43 -0.80 -9.20; Al 1.48 -0.83 -9.33; Al 0.00 1.70 -9.35; Si -4.75 1.18 8.25; O -1.66 -1.01 9.40; O 2.80 1.40 9.21; Sc -2.88 1.64 -9.17; O -3.48 0.86 9.21; Sc 2.93 1.61 -9.38; Sc 0.04 -3.28 -9.43; Al -2.85 -3.33 -9.19; Al -4.30 -0.86 -9.24; O 5.24 0.47 8.81; Si 1.69 2.38 9.86; Al 2.95 -3.28 -9.32; Si 1.59 -2.51 9.92; Al 4.43 -0.85 -9.40; O -1.50 3.93 9.60; Si -2.65 -0.07 10.27; O 0.72 1.39 10.69; O -6.03 1.53 9.17; O 0.47 -3.42 10.63; O 2.31 -1.51 10.98; O -1.75 0.86 11.27; O 2.38 3.52 10.75; Al -1.54 0.74 -11.50; O -3.71 -0.98 11.09; Al 1.37 0.96 -11.62; Si 5.97 -0.11 10.12; Al -7.21 -0.80 -9.31; Al 7.29 -0.85 -9.25; Sc -2.79 -1.69 -11.47; Si -0.31 1.23 11.92; O 4.87 -0.89 11.02; Sc 2.87 -1.56 -11.75; Si -0.74 -3.37 11.71; Sc 0.06 3.40 -11.84; Al -0.03 -1.82 -12.20; Si 3.49 -0.87 11.85; O -1.03 -1.89 12.22; Al 1.66 -4.19 -11.71; Si -5.20 -0.82 11.73; O 6.59 1.06 11.00; Al -5.61 -1.56 -11.48; Al 4.42 0.93 -12.06; O 3.02 0.49 12.59; O 1.19 -0.44 -12.94; Al -4.34 0.79 -12.29; Al 5.94 -1.78 -11.53; O -0.23 2.55 12.85; O -5.45 0.71 12.13; Al 6.97 0.75 -11.49; O -0.34 -4.34 12.96; O -4.36 -2.31 -12.91; O 4.66 -2.43 -12.86"}, "run_times": ["relaxations with the learned potential PET-MAD, which propose the guest's sites, 3 runs (108 to 148 atoms): 73 to 358 s each on 16 vCPUs (AMD EPYC, Intel Xeon).", "r²SCAN relaxation, 10 runs (108 to 148 atoms): 58 to 452 s each on 8 vCPUs (AMD EPYC, AMD EPYC 9755, Intel Xeon).", "r²SCAN single point, with a search for lower electronic states, in the DFT code, 2 runs (108 atoms): 312 to 398 s each on 8 vCPUs (AMD EPYC, Intel Xeon).", "PBEsol stresses of the perfect crystal, for its lattice, in the DFT code (4 atoms): 5 s on 16 vCPUs (AMD EPYC).", "PBEsol single point, with a search for lower electronic states, in the DFT code, 2 runs (108 atoms): 146 to 216 s each on 8 vCPUs (AMD EPYC, Intel Xeon).", "RPBE stresses of the perfect crystal, for its lattice, in the DFT code (4 atoms): 5 s on 16 vCPUs (AMD EPYC).", "RPBE single point, with a search for lower electronic states, in the DFT code, 2 runs (108 atoms): 171 to 199 s each on 8 vCPUs (AMD EPYC, Intel Xeon).", "r²SCAN single point, with a search for lower electronic states, in the DFT code, 2 runs (148 atoms): 32 to 56 s each on one H200.", "r²SCAN single point, with a search for lower electronic states, in the DFT code, 4 runs (148 atoms): 462 to 692 s each on 16 vCPUs (AMD EPYC 9755, Intel Xeon).", "PBEsol single point, with a search for lower electronic states, in the DFT code (148 atoms): 291 s on 16 vCPUs (Intel Xeon).", "PBEsol single point, with a search for lower electronic states, in the DFT code, 2 runs (148 atoms): 16 to 32 s each on one H200.", "RPBE single point, with a search for lower electronic states, in the DFT code (148 atoms): 378 s on 16 vCPUs (Intel Xeon).", "RPBE single point, with a search for lower electronic states, in the DFT code, 2 runs (148 atoms): 18 to 41 s each on one H200.", "r²SCAN relaxation (148 atoms): 34 s on one H200.", "r²SCAN relaxation, 4 runs (148 atoms): 632 to 1,194 s each on 16 vCPUs (Intel Xeon).", "r²SCAN single point, with a search for lower electronic states, in the DFT code (148 atoms): 1,583 s on 32 vCPUs (Intel Xeon).", "PBEsol single point, with a search for lower electronic states, in the DFT code (148 atoms): 36 s on one H100.", "RPBE single point, with a search for lower electronic states, in the DFT code (148 atoms): 44 s on one H100."]}